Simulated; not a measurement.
{"formula": "TlInP2Se6", "space_group": "P-1", "property": "the gap and the moments in a hybrid functional", "method": {"name": "a hybrid functional, starting from the crystal as relaxed in r²SCAN+rVV10", "program": "dft", "settings": {"hybrid": "r2SCANh"}, "run_in": "r²SCANh", "as_run": ["The DFT code calculated the crystal as relaxed in r²SCAN+rVV10, with no atom moved, in r²SCANh, which has 10% exact exchange at every range, with the rest of exchange and correlation from r²SCAN."], "in_general": "Bands and any moments are made self-consistent in the hybrid from the ground state's magnetic order, with atoms held and without spin–orbit coupling. The less a crystal screens, the more exact exchange it needs. In our tests against 125 nonmagnetic solids' measured gaps, HSE06 was mostly nearer where PBE0 gave under 5 eV, which averaged 0.5 too wide. PBE0 was nearer above. Beyond 6.5 eV both fell short. The DFT code gives the levels and the moments, and our own scripts find the band edges among them.", "caveats": ["Spin–orbit coupling, which is left out, may narrow this gap. In our tests on 202 insulators with thallium, pooled over methods from PBE and r²SCAN to hybrids and G₀W₀, it took 0.15 eV off the gap in the median, and up to 1.0."]}, "notes": ["The DFT code calculated the crystal as relaxed in r²SCAN+rVV10, with no atom moved, in r²SCANh, which has 10% exact exchange at every range, with the rest of exchange and correlation from r²SCAN."], "structure": {"cell": {"a": 6.47, "b": 7.585, "c": 12.169, "alpha": 100.61, "beta": 93.65, "gamma": 113.3}, "sites": [["Tl", "2i", 0.185, 0.3244, 0.0385], ["In", "2i", 0.293, 0.0689, 0.5919], ["P", "2i", 0.0689, 0.6562, 0.2958], ["P", "2i", 0.1996, 0.9485, 0.2458], ["Se", "2i", 0.0545, 0.2848, 0.5383], ["Se", "2i", 0.0944, 0.9788, 0.7758], ["Se", "2i", 0.2003, 0.5556, 0.8321], ["Se", "2i", 0.3292, 0.9146, 0.0897], ["Se", "2i", 0.3585, 0.5775, 0.3152], ["Se", "2i", 0.4685, 0.1587, 0.3898]], "relaxed_in": "r²SCAN+rVV10", "starting_structure": "a measured one from the Crystallography Open Database"}, "values": {"band_gap_by_r²SCANh_in_eV": 2.28}, "notes_on_the_results": {"notes": ["Band gap (r²SCANh): 2.28 eV, indirect, from the zone-boundary point k = (0, 0.5, 0) to a point near k = (0, −0.09, 0.4). The least direct gap is 2.41 eV, at a point near k = (−0.46, 0.35, 0.39). Spin–orbit coupling, which is left out, may narrow this gap. In our tests on 202 insulators with thallium, pooled over methods from PBE and r²SCAN to hybrids and G₀W₀, it took 0.15 eV off the gap in the median, and up to 1.0. r²SCAN+rVV10's own gap is 1.77 eV, from a point near k = (0.43, −0.39, 0.52) to a point near k = (0, −0.09, 0.4), and its least direct gap is 1.86 eV. Here k is in the reciprocal axes of the conventional cell."]}, "run_times": {"this_calculation": ["r²SCANh single point with band energies (20 atoms, 18 k-points, bands at 14 k-points): 49 s on 32 vCPUs (AMD EPYC)."]}}